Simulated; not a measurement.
{"formula": "TlUCl6", "space_group": "C2/m", "property": "altermagnetism and spin splitting", "method": {"name": "r²SCAN+rVV10", "program": "dft", "known_error": "Its classing of a given order agreed with a second analysis for all 137 antiferromagnets in our tests, so it is as sure as the calculated order and structure."}, "notes": ["These values belong to the calculated collinear order, which may well not be the real one, and another order would have others.", "In the calculated order, spins are opposed in all of the U–U pairs at 6.24 Å and in none at 6.32 Å. The real crystal's pattern can be another.", "The values leave out spin–orbit coupling.", "The remaining notes are on the crystal's structure and ground state.", "A partly filled 5f shell has several states in r²SCAN, and a calculation can end in one that is up to 0.1 eV per atom above the lowest, with another gap and another ranking of the magnetic orders. In our tests against measurement, r²SCAN bound uranium's fluorides and chlorides too strongly, by 0.06 to 0.24 eV per atom, and most at its highest valences.", "The moments on uranium are the spins alone, without the orbital moment, which opposes the spin and is usually as large or larger. The real moments on uranium, and their order, may be quite different, or they may vanish.", "r²SCAN puts the filled 5f levels of uranium too high and the empty ones too low, so the real gap may be much wider than r²SCAN's, as it was by 1.5 to 2 eV in our tests of three dioxides.", "With spin–orbit coupling a gap in r²SCAN+rVV10 is usually too narrow, so it needn't be nearer the real one than the gap without.", "r²SCAN+rVV10 can choose the wrong magnetic order, or give one to a crystal that really has none."], "caution": "The crystal's structure or ground state is in some doubt; see the notes after the results.", "values": {"is_altermagnet": false, "largest_spin_moment_within_a_sphere_μB": 1.09}, "structure": {"cell": {"a": 8.018, "b": 9.77, "c": 6.244, "beta": 103.91}, "sites": [["Tl", "2a", 0, 0, 0], ["U", "2d", 0, 0.5, 0.5], ["Cl", "4i", 0.2124, 0, 0.5973], ["Cl", "8j", 0.1117, 0.3194, 0.7872]], "relaxed_in": "r²SCAN+rVV10", "starting_structure": "a calculated one from the Alexandria database"}, "ground_state": {"method": "r²SCAN+rVV10", "program": "dft", "energy_above_hull_meV_per_atom": 0, "magnetic_order": "antiferromagnetic"}, "notes_on_the_results": {"notes": ["It isn't an altermagnet, since a translation takes one spin's atoms to the other's, which makes the two spins' bands the same at every k-point. None of the orders that were searched is one.", "The remaining notes are on the crystal's structure and ground state.", "The crystal's relaxation moved far from the starting structure.", "The crystal's strongest bonds, judged by their lengths, formed layers before its relaxation, and now form a three-dimensional network."]}}